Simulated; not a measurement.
{"material": "amorphous SiO₂/largely crystalline HfO₂ with an oxide layer of 75% B and 25% Sn", "family": "dipole layers between amorphous silica and largely crystalline hafnia", "design": {"dopant": "Sn", "codopant": "B", "share": 75}, "added_cations_1e14_per_cm2": {"B": 5.44, "Sn": 1.81}, "method": "Learned potentials made this structure. NEP89 quenched the two films, and PET-MAD relaxed them, and then, with every mass set to 25 u, melted the middle of the stack at 5000 K, held it at 3200 K for 4.5 ps, cooled it to 1400 K in 9 ps and then to 100 K, and relaxed it. r²SCAN at 500 eV (PAW, Γ point, dipole correction) then relaxed it for up to 12 steps, towards 0.12 eV/Å. Atoms tagged 0 stayed where the potentials put them, and those tagged 2 moved as one body. The undoped stacks' and crystalline oxides' values were calculated beforehand in the DFT code, with the same PAW files. A threshold shift is the vacuum step of a blank, which is the same stack with a layer of HfO₂, less this stack's.", "check_against_measurements": "This method missed its check: for six elements, differences between mean shifts were 0.32 V off, where 0.25 was allowed and predicting no change gives 0.44. That supports a large change's direction, and not its size. The other quantities are unchecked. No measured shift was compared for B. No measured shift was compared for Sn.", "limits": "There is no silicon channel, gate metal or fixed charge, and the layer was put at the interface by hand. The potentials have no explicit long-range electrostatics. PET-MAD's energies favour large dipoles more than r²SCAN's do, so it probably exaggerates differences between layers. The slab's free faces can set its gap. The melt's height is fixed by an assumed volume for each oxide, which the added thickness mostly repeats.", "note": "This is one small glass. Its step scatters from glass to glass by 0.6 to 1.2 V, depending on the layer, so only the mean of many is a prediction. A state's shares are as the DFT code divides it among the atoms, and another division would give other shares.", "zero_of_the_shifts": "The blank only adds HfO₂ to HfO₂, which should shift nothing, yet its vacuum step lies 0.26 ± 0.05 V from that of the stack with no layer, for an unknown cause. So the zero of these shifts is unsure by about that much, and those from the blank were mostly more negative than the measured ones. This layer's mean shift is negative from the blank and positive from the stack with no layer, so the calculation doesn't show which way it moves a threshold.", "threshold_shift_of_all_cells_V": {"mean": -0.013, "standard_error": 0.08, "cells": 111, "mean_from_the_stack_with_no_layer": 0.24}, "left_out_of_the_mean_because": "the gap was under 0.2 eV", "r2SCAN": {"vacuum_step_hafnia_less_silica_eV": -1.235, "slab_gap_eV": 0.022, "highest_filled_state_shares": {"O": 0.65, "Si": 0.01, "Hf": 0.02, "B": 0.01, "Sn": 0.31}, "lowest_empty_state_shares": {"O": 0.81, "Si": 0.0, "Hf": 0.03, "B": 0.01, "Sn": 0.15}, "threshold_shift_V": 0.487, "largest_force_left_eV_per_angstrom": 0.1, "dopants": {"B": {"effective_coordination_number": 2.94, "oxygen_bond_angstrom": 1.37, "share_of_its_oxygens_on_Si": 0.29, "share_of_its_oxygens_on_Hf": 0.59}, "Sn": {"effective_coordination_number": 3.83, "oxygen_bond_angstrom": 2.025, "share_of_its_oxygens_on_Si": 0.71, "share_of_its_oxygens_on_Hf": 0.0}}, "Si_O_Si_bridges": 43, "oxygens_on_one_Si": 10, "O_O_bonds": 0}, "structure_from_the_learned_potentials": {"cell_angstrom": [10.5, 10.5, 29.0], "elements": "O Si Si O Si Si O O O O O O O O Si Si O Si O O Si O Si O O O O O O O O O Si Si Si Si O Si O O O O O O O O O Si Si Si O O Si O Si Si Si O O Si O Si O O O O O O O O Si O O O O Hf O Hf Hf O O Hf O O Hf O O O O O O O O O Hf O O O O Hf Hf O Hf Hf Hf O O Hf O Hf O O Hf Hf Hf O Hf O Hf Hf O Hf O O O O O O O O O O O O Hf O O Hf O O Hf Hf O O B O O O B B O B O Sn O B O O O Sn O B O O O", "tags": "001111010100100111101010100001111000001110011111100001000101111000001001212112212111211222221112121212211222212222211212111111122121111222211212111111111111111111111", "positions_angstrom": [[3.792, 8.636, 7.801], [7.759, 6.128, 6.068], [9.86, 1.185, 9.594], [5.571, 9.612, 12.422], [0.068, 8.733, 9.116], [2.142, 9.537, 11.248], [2.529, 9.743, 5.872], [4.193, 5.264, 10.035], [0.84, 8.974, 7.675], [9.683, 7.356, 9.153], [9.82, 1.981, 8.204], [0.315, 0.647, 6.184], [1.175, 8.653, 10.288], [5.934, 2.507, 5.778], [5.158, 8.145, 8.542], [5.859, 0.725, 12.204], [8.296, 3.484, 12.067], [3.155, 1.211, 9.226], [4.669, 1.642, 12.818], [5.305, 6.587, 8.16], [0.721, 0.761, 13.478], [7.894, 6.068, 7.679], [4.629, 5.375, 11.617], [7.062, 10.428, 5.732], [2.734, 2.629, 9.915], [6.581, 5.103, 5.62], [7.075, 1.338, 7.93], [5.059, 8.904, 5.495], [7.426, 7.683, 5.659], [5.16, 8.518, 10.073], [3.21, 8.52, 11.905], [6.053, 0.83, 10.577], [8.051, 3.424, 10.466], [0.003, 4.905, 6.207], [1.467, 10.311, 6.957], [2.9, 5.617, 6.001], [6.392, 8.9, 7.8], [5.436, 4.038, 6.085], [3.354, 4.902, 12.563], [5.161, 6.87, 12.008], [6.598, 3.188, 9.731], [0.161, 3.307, 6.054], [8.515, 2.015, 5.881], [5.691, 4.283, 12.129], [1.265, 10.148, 12.451], [8.626, 1.887, 10.309], [1.668, 2.069, 13.451], [8.454, 2.234, 13.126], [6.098, 1.699, 9.207], [7.073, 1.446, 6.311], [10.377, 5.223, 7.806], [4.625, 1.343, 8.509], [3.629, 8.592, 6.165], [8.715, 4.792, 9.814], [6.535, 8.962, 6.161], [9.963, 1.967, 6.584], [4.356, 5.309, 8.425], [1.048, 4.517, 14.208], [9.2, 5.596, 5.486], [1.69, 3.155, 14.687], [3.054, 0.057, 10.365], [4.806, 8.408, 11.653], [9.676, 10.078, 9.404], [1.372, 5.433, 5.533], [4.016, 4.548, 5.414], [2.956, 5.472, 7.627], [5.168, 4.098, 7.701], [2.117, 0.875, 8.03], [0.858, 0.165, 15.027], [3.246, 7.139, 5.593], [9.157, 5.873, 8.659], [7.205, 1.206, 12.968], [4.289, 7.465, 23.586], [7.883, 1.058, 19.841], [0.792, 10.279, 23.541], [5.948, 0.279, 19.545], [4.347, 9.352, 19.974], [0.791, 3.659, 22.051], [4.292, 8.911, 22.064], [0.88, 1.06, 19.726], [6.043, 5.074, 21.569], [2.534, 5.054, 19.369], [9.694, 3.738, 18.123], [8.073, 7.173, 16.367], [4.29, 3.658, 22.053], [9.554, 1.232, 17.924], [9.564, 8.896, 18.045], [6.043, 10.324, 21.579], [0.79, 5.025, 23.526], [7.789, 10.278, 23.54], [7.793, 5.026, 23.526], [2.541, 5.073, 21.57], [7.775, 3.943, 19.896], [8.818, 4.999, 15.737], [2.528, 10.26, 19.387], [7.788, 2.221, 23.582], [4.902, 0.93, 16.466], [7.788, 7.466, 23.585], [6.357, 9.908, 17.709], [6.04, 6.321, 23.156], [7.601, 8.077, 18.108], [4.289, 2.219, 23.584], [0.791, 8.913, 22.066], [0.781, 2.46, 18.283], [8.035, 2.529, 18.388], [2.542, 2.544, 21.769], [9.541, 7.798, 21.774], [7.791, 8.912, 22.065], [9.54, 10.325, 21.584], [5.814, 5.442, 19.386], [6.04, 7.798, 21.773], [2.54, 10.325, 21.582], [9.54, 6.32, 23.156], [9.539, 1.077, 23.165], [2.54, 6.32, 23.156], [0.762, 9.046, 19.958], [9.516, 5.226, 19.436], [0.791, 2.221, 23.581], [9.563, 10.39, 19.455], [6.04, 1.074, 23.163], [1.713, 0.734, 17.293], [0.75, 7.661, 18.316], [0.882, 2.389, 15.933], [6.056, 2.136, 18.626], [0.851, 3.814, 19.951], [5.285, 4.516, 17.489], [3.927, 1.159, 19.061], [9.54, 2.546, 21.77], [4.295, 10.277, 23.538], [7.846, 6.4, 19.33], [4.292, 5.024, 23.526], [4.335, 3.983, 19.928], [2.43, 8.767, 18.028], [2.568, 3.448, 18.0], [3.96, 7.42, 17.499], [9.541, 5.073, 21.569], [6.039, 2.545, 21.77], [7.789, 3.66, 22.052], [2.541, 7.799, 21.774], [7.558, 3.142, 16.586], [4.393, 2.511, 17.603], [2.54, 1.076, 23.164], [5.851, 7.126, 18.143], [0.791, 7.465, 23.585], [8.907, 6.126, 16.496], [4.041, 6.443, 19.49], [0.716, 6.353, 19.793], [0.722, 1.527, 10.381], [8.279, 3.743, 15.624], [1.471, 2.72, 10.503], [4.434, 6.18, 15.99], [1.174, 0.974, 16.084], [5.64, 4.291, 15.131], [4.622, 3.466, 13.65], [3.264, 3.178, 15.136], [5.118, 5.045, 16.149], [0.97, 3.783, 11.098], [7.703, 9.128, 19.921], [4.571, 9.044, 16.434], [1.229, 5.414, 12.358], [2.209, 6.269, 17.7], [5.239, 10.142, 16.774], [9.882, 6.242, 17.524], [8.569, 3.008, 14.506], [9.734, 1.221, 13.052]]}, "structure_after_r2SCAN": {"cell_angstrom": [10.5, 10.5, 29.0], "elements": "O Si Si O Si Si O O O O O O O O Si Si O Si O O Si O Si O O O O O O O O O Si Si Si Si O Si O O O O O O O O O Si Si Si O O Si O Si Si Si O O Si O Si O O O O O O O O Si O O O O Hf O Hf Hf O O Hf O O Hf O O O O O O O O O Hf O O O O Hf Hf O Hf Hf Hf O O Hf O Hf O O Hf Hf Hf O Hf O Hf Hf O Hf O O O O O O O O O O O O Hf O O Hf O O Hf Hf O O B O O O B B O B O Sn O B O O O Sn O B O O O", "tags": "001111010100100111101010100001111000001110011111100001000101111000001001212112212111211222221112121212211222212222211212111111122121111222211212111111111111111111111", "positions_angstrom": [[3.792, 8.636, 7.801], [7.759, 6.128, 6.068], [9.849, 1.169, 9.58], [5.594, 9.518, 12.42], [0.077, 8.706, 9.101], [2.188, 9.437, 11.169], [2.529, 9.743, 5.872], [4.159, 5.237, 10.028], [0.84, 8.974, 7.675], [9.667, 7.353, 9.16], [9.82, 1.981, 8.204], [0.315, 0.647, 6.184], [1.218, 8.544, 10.234], [5.934, 2.507, 5.778], [5.158, 8.145, 8.542], [5.826, 0.624, 12.155], [8.257, 3.458, 12.043], [3.165, 1.18, 9.214], [4.576, 1.476, 12.773], [5.305, 6.587, 8.16], [0.661, 0.695, 13.28], [7.894, 6.068, 7.679], [4.63, 5.295, 11.583], [7.062, 10.428, 5.732], [2.746, 2.589, 9.952], [6.581, 5.103, 5.62], [7.075, 1.338, 7.93], [5.059, 8.904, 5.495], [7.426, 7.683, 5.659], [5.193, 8.465, 10.086], [3.231, 8.419, 11.865], [6.045, 0.772, 10.548], [8.034, 3.414, 10.434], [0.003, 4.905, 6.207], [1.467, 10.311, 6.957], [2.9, 5.617, 6.001], [6.392, 8.9, 7.8], [5.436, 4.038, 6.085], [3.31, 4.822, 12.511], [5.182, 6.764, 12.014], [6.577, 3.167, 9.726], [0.161, 3.307, 6.054], [8.515, 2.015, 5.881], [5.602, 4.118, 12.066], [1.286, 10.083, 12.325], [8.609, 1.871, 10.289], [1.567, 2.048, 13.286], [8.43, 2.14, 13.013], [6.096, 1.678, 9.193], [7.073, 1.446, 6.311], [10.377, 5.223, 7.806], [4.625, 1.343, 8.509], [3.629, 8.592, 6.165], [8.709, 4.782, 9.811], [6.535, 8.962, 6.161], [9.963, 1.967, 6.584], [4.356, 5.309, 8.425], [0.971, 4.49, 14.119], [9.2, 5.596, 5.486], [1.553, 3.077, 14.561], [3.083, -0.01, 10.32], [4.834, 8.308, 11.65], [9.712, 10.059, 9.435], [1.372, 5.433, 5.533], [4.016, 4.548, 5.414], [2.956, 5.472, 7.627], [5.168, 4.098, 7.701], [2.117, 0.875, 8.03], [0.748, 0.088, 14.82], [3.246, 7.139, 5.593], [9.157, 5.873, 8.659], [7.127, 1.182, 12.934], [3.77, 7.341, 23.263], [7.387, 0.975, 19.489], [0.273, 10.156, 23.218], [5.454, 0.183, 19.241], [3.842, 9.196, 19.592], [0.272, 3.536, 21.728], [3.773, 8.787, 21.741], [0.356, 0.968, 19.445], [5.524, 4.951, 21.246], [2.012, 4.974, 19.091], [9.195, 3.658, 17.791], [7.579, 7.071, 16.056], [3.771, 3.535, 21.73], [9.094, 1.141, 17.591], [9.049, 8.791, 17.737], [5.524, 10.201, 21.256], [0.271, 4.901, 23.203], [7.27, 10.155, 23.218], [7.274, 4.902, 23.203], [2.022, 4.95, 21.247], [7.227, 3.85, 19.519], [8.428, 4.96, 15.358], [2.033, 10.173, 19.092], [7.269, 2.097, 23.259], [4.305, 0.754, 16.252], [7.269, 7.342, 23.262], [5.836, 9.762, 17.402], [5.521, 6.197, 22.833], [7.086, 7.981, 17.82], [3.77, 2.095, 23.261], [0.272, 8.789, 21.743], [0.276, 2.38, 18.032], [7.538, 2.428, 18.017], [2.022, 2.421, 21.446], [9.022, 7.674, 21.452], [7.272, 8.788, 21.742], [9.02, 10.201, 21.262], [5.38, 5.304, 19.088], [5.521, 7.674, 21.45], [2.021, 10.202, 21.259], [9.021, 6.196, 22.833], [9.02, 0.954, 22.842], [2.021, 6.197, 22.833], [0.263, 8.954, 19.625], [9.017, 5.123, 19.141], [0.272, 2.098, 23.258], [9.061, 10.3, 19.144], [5.521, 0.95, 22.84], [1.406, 0.681, 17.126], [0.244, 7.587, 18.019], [0.647, 2.305, 15.706], [5.58, 2.003, 18.212], [0.316, 3.728, 19.636], [4.808, 4.381, 17.202], [3.47, 1.093, 18.917], [9.021, 2.422, 21.448], [3.776, 10.153, 23.215], [7.369, 6.314, 19.026], [3.773, 4.901, 23.204], [3.846, 3.857, 19.588], [1.922, 8.682, 17.702], [2.051, 3.384, 17.75], [3.453, 7.33, 17.258], [9.022, 4.95, 21.246], [5.52, 2.422, 21.447], [7.27, 3.536, 21.729], [2.022, 7.676, 21.451], [7.146, 3.094, 16.189], [3.836, 2.404, 17.376], [2.022, 0.952, 22.841], [5.363, 6.975, 17.815], [0.272, 7.342, 23.262], [8.451, 6.054, 16.163], [3.583, 6.307, 19.205], [0.205, 6.259, 19.482], [0.712, 1.524, 10.373], [8.046, 3.645, 15.349], [1.468, 2.692, 10.465], [3.877, 6.041, 15.75], [0.952, 0.905, 15.881], [5.378, 4.428, 14.872], [4.51, 3.288, 13.543], [3.117, 3.038, 15.068], [4.682, 4.986, 15.918], [0.903, 3.788, 11.001], [7.182, 9.037, 19.592], [4.089, 8.882, 16.064], [1.291, 5.274, 12.295], [1.721, 6.175, 17.425], [4.726, 9.981, 16.494], [9.398, 6.158, 17.198], [8.646, 2.807, 14.442], [9.677, 1.105, 12.819]]}, "run_times": ["melt and quench of 2 cells with the learned potential PET-MAD, 64 runs (165 atoms): 3,891 to 7,274 s each on 4 vCPUs (AMD EPYC).", "r²SCAN relaxation, 127 runs (165 atoms): 132 to 909 s each on 16 vCPUs (AMD EPYC, Intel Xeon).", "HSE06 single point, 4 runs (165 atoms): 714 to 772 s each on 16 vCPUs (Intel Xeon)."]}